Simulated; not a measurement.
{"material": "TiSi₂ on AlAs(110)", "family": "semiconductors under one contact", "design": {"semiconductor": "AlAs", "face": "(110)", "contact": "TiSi2"}, "name": "TiSi₂ on AlAs(110)", "semiconductor": "AlAs", "semiconductor_face": "(110)", "contact": "TiSi2", "contact_structure": "C54", "contact_space_group": "Fddd", "spin": "none, so any magnetic order is left out", "terminating_element": null, "segregated_element": null, "method": "Periodic cells of alternating semiconductor and contact, each with two interfaces and its own orientation of the contact, which takes the strain. The learned potential PET-MAD chose each cell's endings and arrangement. Our DFT code then relaxed all but the semiconductor's middle in r²SCAN (PAW, 480 eV). A barrier joins r²SCAN's Fermi level to the bulk's HSE06 band edges through the electrostatic potential in that middle, with spin–orbit coupling in the valence edge. It and the interface energy are means of the cell's two interfaces. The interface energy is against the bulk semiconductor and the strained contact, whose strain energy is the learned potential's, at the chemical potentials given, which are in the middle of any range that is left free, and against the pure element for any added atoms. That with no reservoir has each cell at the potentials that favour it least, of those that the two crystals allow. A relaxation has settled once its forces are under 0.12 eV/Å and the next step promises under 0.03 eV, or once they are under 0.35 eV/Å and two steps have gained under 0.03 eV.", "check_against_measurements": {"summary": "The calculated electron barriers were compared with 84 published values, for cleanly laid metals and a few silicides on 16 semiconductors, and their difference between two semiconductors under one contact was 0.42 eV off (root mean square), or 0.38 eV without two partly finished cases. Diamond, SiC, GaN and ZnO were then set aside, as their barriers had been 0.6 to 1.2 eV off in separate checks of changing the contact, and on the other eleven it was 0.30 eV off, against 0.58 eV for predicting none, with barriers that were 0.16 eV too low on average, and nearly 0.4 eV on ZnS, ZnTe and CdTe. The difference between two contacts on one III–V crystal was worse than predicting none, and so was that between two nitrides or other such compounds on Si or Ge. On Ge, counting a later comparison, six of the seven contacts that were calculated under 0.35 eV measure 0.49 to 0.60. The ordered alloys, InAs, GaSb, AlSb, AlP, BP, BAs, BeTe, CdSe, the polar faces of CdS, compound contacts on any of these but Si and Ge, hole barriers, interface energies and the effect of changing the face are unchecked.", "properties": {"electron barrier": {"bar": "missed, with an error in a change of 0.42 eV, against a bar of 0.40 and 1.50 for predicting no change, once two partly finished cases are counted", "least_change_taken_as_resolved": "0.45 eV"}}, "failed": {"a barrier's change between two contacts on one III–V crystal": "an error in a change of 0.22 eV, against a bar of 0.40 and 0.17 for predicting no change", "a barrier's change between two nitrides or other such compounds on Si or Ge": "an error in a change of 0.36 eV, against a bar of 0.40 and 0.26 for predicting no change"}}, "notes": ["arsenic's chemical potential is against its layers as r²SCAN relaxed them, which lie much further apart than in grey arsenic", "every interface is clean and at 0 K; the search lets the outer 3 to 4 Å of each crystal mix, which for a reactive metal can take up most or all of the contact, as that may be only 11 Å thick", "the search is short and can miss the lowest arrangement, and the barriers have no image lowering or band bending", "the k-mesh is shifted to leave out the zone's centre, so states at a band's very edge aren't sampled; a negative barrier means that the Fermi level lies in the band, and its size is rough", "VASP supplied the band edges' small steps from the k-mesh to the true extrema, and the spin–orbit shift"], "electron_barrier_eV": 0.88, "hole_barrier_eV": 1.12, "hse06_band_gap_eV": 1.99, "interface_energy_J_per_m2": 1.44, "interface_energy_with_no_reservoir_J_per_m2": 1.83, "values_are": "means over the cells", "cells_without_a_result": 0, "barrier_standard_error_eV": 0.08, "barrier_standard_error_is": "from these cells' scatter", "chemical_potentials_against_the_elements_eV": {"Al": -0.63, "As": -0.63, "Ti": -0.79, "Si": -0.4}, "cells": [{"contact_face": "(111)", "contact_strains_percent": [4.5, -3.2], "area_angstrom2": 91.1, "formula": "Al52As52Si56Ti33", "electron_barrier_eV": 0.78, "hole_barrier_eV": 1.22, "interface_energy_J_per_m2": 1.43, "k_mesh": [4, 4, 1], "largest_force_eV_per_angstrom": 0.052, "relaxation_settled": true, "thickest_mixed_layer_angstrom": 0.4, "contact_atoms": 89, "contact_atoms_over_3.6_angstrom_from_the_semiconductors": 57, "structure_from_the_learned_potential": {"lattice_angstrom": [[8.028, 5.676, 0.0], [-8.028, 5.676, 0.0], [0.943, -0.076, 40.035]], "species": ["Si", "Si", "Si", "Si", "Si", "Si", "Si", "Si", "Si", "Si", "Si", "Si", "Ti", "Ti", "Ti", "Ti", "Ti", "Ti", "Ti", "Ti", "Si", "Si", "Si", "Si", "Al", "As", "As", "Al", "As", "Al", "Al", "As", "As", "As", "As", "As", "Al", "Al", "Al", "Al", "Al", "Al", "Al", "Al", "As", "As", "As", "As", "Al", "As", "Al", "As", "Al", "As", "Al", "As", "Al", "As", "Al", "As", "Al", "As", "Al", "As", "Al", "As", "Al", "As", "Al", "As", "Al", "As", "Al", "As", "Al", "As", "Al", "As", "Al", "As", "Al", "As", "Al", "As", "Al", "As", "Al", "As", "Al", "As", "Al", "As", "Al", "As", "Al", "As", "Al", "As", "Al", "As", "Al", "As", "Al", "As", "As", "As", "As", "As", "Al", "Al", "Al", "Al", "Al", "Al", "Al", "As", "Al", "As", "As", "As", "As", "As", "As", "Al", "Ti", "Al", "As", "Al", "Al", "Si", "Si", "Si", "Ti", "Si", "Ti", "Ti", "Ti", "Ti", "Ti", "Ti", "Ti", "Si", "Si", "Si", "Si", "Si", "Si", "Si", "Si", "Si", "Si", "Si", "Si", "Si", "Si", "Si", "Si", "Ti", "Ti", "Ti", "Ti", "Ti", "Ti", "Ti", "Ti", "Si", "Si", "Si", "Si", "Si", "Si", "Si", "Si", "Si", "Si", "Si", "Si", "Si", "Si", "Si", "Si", "Ti", "Ti", "Ti", "Ti", "Ti", "Ti", "Ti", "Ti", "Si", "Si", "Si", "Si"], "cartesian_positions_angstrom": [[-4.929, 6.202, -16.478], [1.089, 7.62, -16.454], [5.106, 4.79, -16.466], [-0.891, 3.37, -16.453], [-2.555, 5.214, -16.293], [3.444, 6.627, -16.273], [-0.587, 9.491, -16.274], [1.457, 2.388, -16.249], [2.656, 9.434, -15.278], [6.682, 6.622, -15.286], [-3.413, 8.05, -15.294], [0.65, 5.206, -15.272], [-1.041, 7.198, -14.979], [-7.01, 5.712, -14.934], [3.061, 4.342, -14.924], [-2.922, 2.971, -14.821], [-3.773, 5.629, -14.128], [2.242, 7.003, -14.1], [0.205, 2.796, -14.059], [-1.817, 9.907, -14.048], [0.606, 8.866, -13.958], [-5.426, 7.508, -13.927], [4.669, 6.236, -13.919], [-1.278, 4.902, -13.852], [-2.6, 7.626, -12.593], [0.1, 10.676, -12.402], [4.204, 4.331, -12.206], [-2.132, 2.567, -12.093], [-3.969, 4.224, -12.0], [2.107, 3.019, -11.865], [1.899, 8.848, -11.838], [-0.144, 4.131, -11.797], [-2.016, 7.159, -10.142], [1.98, 7.095, -10.092], [-5.939, 7.126, -9.982], [6.015, 7.032, -9.983], [4.027, 5.665, -10.071], [0.058, 11.424, -10.034], [-0.059, 5.738, -9.959], [-3.937, 5.669, -9.991], [-2.015, 8.517, -8.069], [2.017, 8.493, -8.028], [-2.011, 2.837, -8.013], [2.013, 2.852, -7.985], [0.02, 9.92, -8.078], [4.003, 4.266, -8.05], [-0.005, 4.255, -8.012], [-4.013, 4.239, -8.013], [-4.014, 5.676, -6.021], [2.007, 7.095, -6.021], [0.0, 0.0, -6.021], [-2.007, 7.095, -6.021], [0.0, 5.676, -6.021], [-2.007, 1.419, -6.021], [4.014, 5.676, -6.021], [2.007, 1.419, -6.021], [-2.007, 8.514, -4.014], [-4.014, 4.257, -4.014], [2.007, 2.838, -4.014], [0.0, 9.934, -4.014], [2.007, 8.514, -4.014], [0.0, 4.257, -4.014], [-2.007, 2.838, -4.014], [4.014, 4.257, -4.014], [0.0, 0.0, -2.007], [-2.007, 7.095, -2.007], [4.014, 5.676, -2.007], [2.007, 1.419, -2.007], [-4.014, 5.676, -2.007], [2.007, 7.095, -2.007], [0.0, 5.676, -2.007], [-2.007, 1.419, -2.007], [2.007, 2.838, 0.0], [0.0, 9.934, 0.0], [-2.007, 2.838, 0.0], [4.014, 4.257, 0.0], [-2.007, 8.514, 0.0], [-4.014, 4.257, 0.0], [2.007, 8.514, 0.0], [0.0, 4.257, 0.0], [4.014, 5.676, 2.007], [2.007, 1.419, 2.007], [0.0, 5.676, 2.007], [-2.007, 1.419, 2.007], [0.0, 0.0, 2.007], [-2.007, 7.095, 2.007], [-4.014, 5.676, 2.007], [2.007, 7.095, 2.007], [-2.007, 2.838, 4.014], [4.014, 4.257, 4.014], [2.007, 8.514, 4.014], [0.0, 4.257, 4.014], [2.007, 2.838, 4.014], [0.0, 9.934, 4.014], [-2.007, 8.514, 4.014], [-4.014, 4.257, 4.014], [0.0, 5.676, 6.021], [-2.007, 1.419, 6.021], [-4.014, 5.676, 6.021], [2.007, 7.095, 6.021], [4.014, 5.676, 6.021], [2.007, 1.419, 6.021], [0.0, 0.0, 6.021], [-2.007, 7.095, 6.021], [-4.027, 4.169, 7.942], [4.016, 4.249, 7.983], [0.002, 4.232, 8.036], [-0.003, 9.966, 8.112], [1.953, 8.493, 8.025], [-2.001, 8.536, 8.053], [2.033, 2.842, 8.008], [-1.99, 2.795, 8.063], [-4.012, 5.629, 9.831], [4.061, 5.678, 9.951], [-0.017, 5.724, 9.974], [2.002, 7.11, 10.048], [0.006, 11.4, 10.148], [-2.072, 7.109, 10.125], [6.018, 7.113, 10.124], [-5.989, 7.145, 10.045], [3.984, 4.13, 11.838], [-3.912, 4.14, 11.876], [-0.111, 4.629, 12.186], [1.886, 8.559, 12.068], [-3.972, 7.108, 12.223], [1.765, 3.003, 12.098], [0.388, 10.634, 12.452], [5.353, 7.563, 12.524], [-1.201, 6.89, 12.605], [-2.603, 9.294, 13.715], [1.41, 6.604, 13.748], [-0.507, 2.309, 13.777], [-2.071, 4.339, 13.892], [-4.558, 5.177, 13.931], [-6.292, 6.928, 14.023], [3.852, 5.682, 13.976], [-0.038, 8.655, 14.101], [7.067, 5.516, 14.777], [1.019, 4.189, 14.804], [3.11, 8.392, 14.85], [-2.917, 6.985, 14.879], [3.395, 3.239, 15.089], [5.466, 7.512, 15.198], [-0.515, 6.188, 15.237], [1.498, 10.356, 15.344], [-3.344, 4.678, 16.174], [2.644, 6.107, 16.174], [0.626, 1.845, 16.189], [-1.371, 8.949, 16.22], [-1.015, 3.694, 16.344], [4.986, 5.114, 16.362], [-5.048, 6.548, 16.38], [1.023, 7.956, 16.417], [4.153, 7.926, 17.317], [0.133, 10.77, 17.383], [2.143, 3.682, 17.298], [-1.87, 6.515, 17.329], [-1.452, 1.394, 17.66], [-5.447, 4.234, 17.685], [-3.48, 8.482, 17.638], [0.558, 5.652, 17.659], [-0.244, 8.429, 18.619], [3.772, 5.589, 18.591], [-2.242, 4.164, 18.59], [-6.256, 7.017, 18.606], [2.183, 7.57, 18.937], [6.178, 4.73, 18.926], [0.177, 3.316, 18.917], [-3.836, 6.147, 18.927], [5.353, 7.529, 19.874], [1.34, 10.374, 19.883], [3.345, 3.277, 19.86], [-0.669, 6.114, 19.874], [-4.321, 3.712, 20.091], [-0.312, 0.877, 20.083], [1.693, 5.136, 20.08], [-2.33, 7.968, 20.075], [-1.147, 3.666, 21.03], [-5.164, 6.507, 21.032], [4.863, 5.097, 21.026], [0.852, 7.932, 21.036], [1.272, 2.814, 21.352], [-2.741, 5.647, 21.352], [-0.743, 9.912, 21.347], [3.273, 7.075, 21.36], [2.49, 9.843, 22.311], [6.5, 7.009, 22.301], [0.486, 5.595, 22.303], [-3.549, 8.434, 22.279], [-3.113, 3.3, 22.644], [-7.136, 6.147, 22.624], [2.899, 4.725, 22.618], [-1.132, 7.573, 22.612]]}, "structure_relaxed_in_r2scan": {"lattice_angstrom": [[8.028, 5.676, 0.0], [-8.028, 5.676, 0.0], [1.003, -0.099, 40.0]], "species": ["Si", "Si", "Si", "Si", "Si", "Si", "Si", "Si", "Si", "Si", "Si", "Si", "Ti", "Ti", "Ti", "Ti", "Ti", "Ti", "Ti", "Ti", "Si", "Si", "Si", "Si", "Al", "As", "As", "Al", "As", "Al", "Al", "As", "As", "As", "As", "As", "Al", "Al", "Al", "Al", "Al", "Al", "Al", "Al", "As", "As", "As", "As", "Al", "As", "Al", "As", "Al", "As", "Al", "As", "Al", "As", "Al", "As", "Al", "As", "Al", "As", "Al", "As", "Al", "As", "Al", "As", "Al", "As", "Al", "As", "Al", "As", "Al", "As", "Al", "As", "Al", "As", "Al", "As", "Al", "As", "Al", "As", "Al", "As", "Al", "As", "Al", "As", "Al", "As", "Al", "As", "Al", "As", "Al", "As", "Al", "As", "As", "As", "As", "As", "Al", "Al", "Al", "Al", "Al", "Al", "Al", "As", "Al", "As", "As", "As", "As", "As", "As", "Al", "Ti", "Al", "As", "Al", "Al", "Si", "Si", "Si", "Ti", "Si", "Ti", "Ti", "Ti", "Ti", "Ti", "Ti", "Ti", "Si", "Si", "Si", "Si", "Si", "Si", "Si", "Si", "Si", "Si", "Si", "Si", "Si", "Si", "Si", "Si", "Ti", "Ti", "Ti", "Ti", "Ti", "Ti", "Ti", "Ti", "Si", "Si", "Si", "Si", "Si", "Si", "Si", "Si", "Si", "Si", "Si", "Si", "Si", "Si", "Si", "Si", "Ti", "Ti", "Ti", "Ti", "Ti", "Ti", "Ti", "Ti", "Si", "Si", "Si", "Si"], "cartesian_positions_angstrom": [[-4.969, 6.178, -16.471], [1.04, 7.613, -16.443], [5.06, 4.762, -16.45], [-0.934, 3.336, -16.426], [-2.591, 5.18, -16.28], [3.396, 6.606, -16.266], [-0.607, 9.475, -16.253], [1.434, 2.366, -16.24], [2.624, 9.4, -15.229], [6.659, 6.592, -15.226], [-3.422, 8.03, -15.259], [0.65, 5.189, -15.218], [-1.078, 7.142, -14.988], [-7.031, 5.664, -14.901], [3.021, 4.285, -14.92], [-2.982, 2.9, -14.765], [-3.776, 5.619, -14.13], [2.218, 6.996, -14.093], [0.217, 2.786, -14.044], [-1.817, 9.884, -14.046], [0.536, 8.811, -13.913], [-5.431, 7.45, -13.925], [4.602, 6.187, -13.883], [-1.285, 4.848, -13.862], [-2.64, 7.652, -12.593], [0.145, 10.668, -12.387], [4.222, 4.366, -12.191], [-2.119, 2.564, -12.089], [-3.916, 4.243, -11.97], [2.116, 3.033, -11.91], [1.952, 8.832, -11.877], [-0.121, 4.108, -11.794], [-1.994, 7.182, -10.153], [1.994, 7.106, -10.084], [-5.937, 7.139, -10.003], [6.027, 7.041, -9.969], [4.039, 5.678, -10.048], [0.058, 11.419, -10.033], [-0.045, 5.741, -9.966], [-3.918, 5.697, -9.985], [-2.008, 8.521, -8.076], [2.017, 8.496, -8.032], [-2.011, 2.849, -8.017], [2.016, 2.849, -8.001], [0.021, 9.928, -8.063], [4.006, 4.265, -8.039], [0.0, 4.261, -8.012], [-4.016, 4.251, -8.01], [-4.014, 5.676, -6.021], [2.007, 7.095, -6.021], [0.0, 0.0, -6.021], [-2.007, 7.095, -6.021], [0.0, 5.676, -6.021], [-2.007, 1.419, -6.021], [4.014, 5.676, -6.021], [2.007, 1.419, -6.021], [-2.007, 8.514, -4.014], [-4.014, 4.257, -4.014], [2.007, 2.838, -4.014], [0.0, 9.934, -4.014], [2.007, 8.514, -4.014], [0.0, 4.257, -4.014], [-2.007, 2.838, -4.014], [4.014, 4.257, -4.014], [0.0, 0.0, -2.007], [-2.007, 7.095, -2.007], [4.014, 5.676, -2.007], [2.007, 1.419, -2.007], [-4.014, 5.676, -2.007], [2.007, 7.095, -2.007], [0.0, 5.676, -2.007], [-2.007, 1.419, -2.007], [2.007, 2.838, 0.0], [0.0, 9.934, 0.0], [-2.007, 2.838, 0.0], [4.014, 4.257, 0.0], [-2.007, 8.514, 0.0], [-4.014, 4.257, 0.0], [2.007, 8.514, 0.0], [0.0, 4.257, 0.0], [4.014, 5.676, 2.007], [2.007, 1.419, 2.007], [0.0, 5.676, 2.007], [-2.007, 1.419, 2.007], [0.0, 0.0, 2.007], [-2.007, 7.095, 2.007], [-4.014, 5.676, 2.007], [2.007, 7.095, 2.007], [-2.007, 2.838, 4.014], [4.014, 4.257, 4.014], [2.007, 8.514, 4.014], [0.0, 4.257, 4.014], [2.007, 2.838, 4.014], [0.0, 9.934, 4.014], [-2.007, 8.514, 4.014], [-4.014, 4.257, 4.014], [0.0, 5.676, 6.021], [-2.007, 1.419, 6.021], [-4.014, 5.676, 6.021], [2.007, 7.095, 6.021], [4.014, 5.676, 6.021], [2.007, 1.419, 6.021], [0.0, 0.0, 6.021], [-2.007, 7.095, 6.021], [-4.022, 4.175, 7.935], [4.015, 4.24, 7.972], [0.024, 4.227, 8.017], [0.005, 9.973, 8.098], [1.963, 8.501, 8.028], [-1.992, 8.535, 8.068], [2.044, 2.804, 8.067], [-1.982, 2.815, 8.06], [-4.048, 5.66, 9.812], [4.072, 5.724, 9.896], [-0.024, 5.708, 9.956], [2.0, 7.109, 10.041], [0.008, 11.425, 10.13], [-2.062, 7.099, 10.115], [6.029, 7.144, 10.107], [-5.983, 7.175, 10.162], [4.145, 4.15, 11.756], [-3.907, 4.136, 11.85], [-0.167, 4.518, 12.122], [1.929, 8.538, 12.088], [-3.963, 7.145, 12.236], [1.993, 3.292, 12.415], [0.331, 10.569, 12.398], [5.305, 7.531, 12.528], [-1.175, 6.779, 12.617], [-2.613, 9.338, 13.744], [1.424, 6.652, 13.806], [-0.568, 2.335, 13.834], [-2.102, 4.352, 13.873], [-4.545, 5.203, 13.894], [-6.373, 6.86, 13.93], [3.824, 5.686, 13.948], [-0.058, 8.672, 14.074], [7.034, 5.585, 14.777], [0.986, 4.226, 14.819], [3.066, 8.433, 14.847], [-2.909, 7.03, 14.874], [3.333, 3.229, 14.99], [5.413, 7.536, 15.18], [-0.547, 6.201, 15.226], [1.476, 10.374, 15.354], [-3.366, 4.68, 16.151], [2.645, 6.094, 16.169], [0.61, 1.844, 16.166], [-1.376, 8.986, 16.205], [-1.026, 3.714, 16.349], [4.991, 5.14, 16.364], [-5.046, 6.556, 16.345], [1.036, 7.962, 16.413], [4.167, 7.93, 17.316], [0.15, 10.789, 17.392], [2.148, 3.671, 17.26], [-1.863, 6.512, 17.329], [-1.459, 1.396, 17.647], [-5.45, 4.23, 17.653], [-3.473, 8.48, 17.611], [0.555, 5.652, 17.63], [-0.251, 8.425, 18.6], [3.758, 5.585, 18.574], [-2.251, 4.167, 18.58], [-6.262, 7.019, 18.577], [2.168, 7.562, 18.917], [6.165, 4.717, 18.903], [0.16, 3.309, 18.894], [-3.859, 6.135, 18.899], [5.347, 7.51, 19.852], [1.336, 10.36, 19.856], [3.339, 3.255, 19.828], [-0.666, 6.103, 19.853], [-4.315, 3.701, 20.083], [-0.306, 0.872, 20.078], [1.703, 5.114, 20.074], [-2.319, 7.953, 20.066], [-1.119, 3.649, 21.024], [-5.138, 6.493, 21.017], [4.886, 5.076, 21.018], [0.879, 7.922, 21.016], [1.286, 2.783, 21.332], [-2.724, 5.621, 21.333], [-0.728, 9.888, 21.327], [3.288, 7.047, 21.348], [2.492, 9.818, 22.294], [6.5, 6.973, 22.309], [0.48, 5.562, 22.29], [-3.542, 8.408, 22.275], [-3.133, 3.264, 22.614], [-7.146, 6.113, 22.612], [2.878, 4.69, 22.605], [-1.129, 7.542, 22.587]]}}, {"contact_face": "(111)", "contact_strains_percent": [5.7, -4.3], "area_angstrom2": 45.6, "formula": "Al24As25Si27Ti16", "electron_barrier_eV": 0.96, "hole_barrier_eV": 1.03, "interface_energy_J_per_m2": 1.32, "rough_electron_barriers_at_the_semiconductors_upper_and_lower_faces_from_the_field_in_its_middle_eV": [1.06, 0.86], "k_mesh": [6, 4, 1], "largest_force_eV_per_angstrom": 0.082, "relaxation_settled": true, "thickest_mixed_layer_angstrom": 0.0, "contact_atoms": 43, "contact_atoms_over_3.6_angstrom_from_the_semiconductors": 28, "structure_from_the_learned_potential": {"lattice_angstrom": [[0.0, 5.676, 0.0], [-8.028, 0.0, 0.0], [0.667, 0.834, 37.952]], "species": ["Si", "Si", "Si", "Si", "Si", "Si", "Ti", "Ti", "Ti", "Ti", "Si", "Al", "Al", "As", "As", "Al", "As", "Al", "Al", "Al", "As", "As", "Al", "As", "Al", "As", "Al", "As", "Al", "As", "Al", "As", "Al", "As", "Al", "As", "Al", "As", "Al", "As", "Al", "As", "Al", "As", "Al", "As", "Al", "As", "Al", "As", "As", "As", "Al", "Al", "Al", "Al", "As", "As", "As", "As", "Si", "Ti", "Ti", "Si", "Ti", "Ti", "Si", "Si", "Si", "Si", "Si", "Si", "Si", "Si", "Ti", "Ti", "Ti", "Ti", "Si", "Si", "Si", "Si", "Si", "Si", "Si", "Si", "Ti", "Ti", "Ti", "Ti", "Si", "Si"], "cartesian_positions_angstrom": [[-4.712, 0.379, -15.447], [-0.631, 3.256, -15.412], [-2.38, 1.499, -15.189], [-6.351, 4.248, -15.059], [-2.997, 4.191, -14.279], [-7.105, 1.48, -14.201], [-4.647, 2.357, -14.004], [-0.78, 5.312, -13.97], [-1.452, 2.394, -12.944], [-5.576, 5.302, -12.9], [-3.157, 0.527, -12.863], [-6.277, 2.597, -11.98], [-3.643, 3.642, -11.86], [-7.963, 4.295, -11.848], [-2.01, 1.588, -10.241], [-3.936, 5.692, -10.125], [-6.033, 1.318, -9.931], [-0.103, 5.713, -9.897], [-2.016, 2.812, -8.061], [-5.996, 2.87, -8.002], [-3.985, 4.279, -8.076], [-0.018, 4.225, -7.981], [-4.014, 0.0, -6.021], [-6.021, 1.419, -6.021], [0.0, 0.0, -6.021], [-2.007, 1.419, -6.021], [-2.007, 2.838, -4.014], [-4.014, 4.257, -4.014], [-6.021, 2.838, -4.014], [0.0, 4.257, -4.014], [0.0, 0.0, -2.007], [-2.007, 1.419, -2.007], [-4.014, 0.0, -2.007], [-6.021, 1.419, -2.007], [-6.021, 2.838, 0.0], [0.0, 4.257, 0.0], [-2.007, 2.838, 0.0], [-4.014, 4.257, 0.0], [-4.014, 0.0, 2.007], [-6.021, 1.419, 2.007], [0.0, 0.0, 2.007], [-2.007, 1.419, 2.007], [-2.007, 2.838, 4.014], [-4.014, 4.257, 4.014], [-6.021, 2.838, 4.014], [0.0, 4.257, 4.014], [0.0, 0.0, 6.021], [-2.007, 1.419, 6.021], [-4.014, 0.0, 6.021], [-6.021, 1.419, 6.021], [-3.995, 4.167, 7.932], [-0.016, 4.29, 8.03], [-6.059, 2.835, 8.076], [-1.974, 2.778, 8.099], [-3.955, 5.747, 9.738], [-0.052, 5.731, 10.04], [-5.966, 1.402, 10.161], [-2.056, 1.514, 10.253], [-7.911, 3.632, 11.471], [-4.316, 4.383, 11.704], [-5.042, 2.077, 12.58], [-2.496, 2.896, 12.762], [-6.459, 5.63, 12.828], [-1.034, 4.969, 12.931], [-3.39, 5.804, 13.748], [-7.294, 2.95, 13.87], [-1.035, 1.225, 14.167], [-5.017, 3.916, 14.273], [-5.714, 1.012, 15.034], [-1.706, 3.848, 15.065], [-3.401, 2.076, 15.338], [-7.407, 4.926, 15.359], [-4.127, 4.935, 16.294], [-0.115, 2.108, 16.298], [-5.769, 3.003, 16.637], [-1.757, 5.864, 16.597], [-2.455, 3.05, 17.507], [-6.471, 0.223, 17.52], [-4.096, 1.149, 17.878], [-0.082, 3.992, 17.891], [-4.848, 3.989, 18.781], [-0.836, 1.147, 18.775], [-2.522, 5.018, 19.078], [-6.54, 2.18, 19.102], [-3.267, 2.172, 19.975], [-7.284, 5.032, 19.996], [-4.912, 0.269, 20.348], [-0.895, 3.124, 20.339], [-1.586, 0.309, 21.232], [-5.612, 3.152, 21.261], [-3.242, 4.077, 21.557], [-7.231, 1.233, 21.588]]}, "structure_relaxed_in_r2scan": {"lattice_angstrom": [[0.0, 5.676, 0.0], [-8.028, 0.0, 0.0], [0.663, 0.802, 37.998]], "species": ["Si", "Si", "Si", "Si", "Si", "Si", "Ti", "Ti", "Ti", "Ti", "Si", "Al", "Al", "As", "As", "Al", "As", "Al", "Al", "Al", "As", "As", "Al", "As", "Al", "As", "Al", "As", "Al", "As", "Al", "As", "Al", "As", "Al", "As", "Al", "As", "Al", "As", "Al", "As", "Al", "As", "Al", "As", "Al", "As", "Al", "As", "As", "As", "Al", "Al", "Al", "Al", "As", "As", "As", "As", "Si", "Ti", "Ti", "Si", "Ti", "Ti", "Si", "Si", "Si", "Si", "Si", "Si", "Si", "Si", "Ti", "Ti", "Ti", "Ti", "Si", "Si", "Si", "Si", "Si", "Si", "Si", "Si", "Ti", "Ti", "Ti", "Ti", "Si", "Si"], "cartesian_positions_angstrom": [[-4.699, 0.395, -15.472], [-0.643, 3.275, -15.418], [-2.351, 1.497, -15.195], [-6.335, 4.244, -15.078], [-3.004, 4.213, -14.305], [-7.09, 1.473, -14.219], [-4.655, 2.378, -14.024], [-0.784, 5.314, -13.954], [-1.459, 2.377, -12.937], [-5.6, 5.285, -12.932], [-3.174, 0.552, -12.899], [-6.252, 2.61, -11.983], [-3.622, 3.672, -11.903], [-7.948, 4.285, -11.842], [-2.004, 1.574, -10.222], [-3.943, 5.693, -10.114], [-6.05, 1.305, -9.949], [-0.112, 5.685, -9.891], [-2.025, 2.808, -8.064], [-6.002, 2.857, -8.017], [-3.994, 4.276, -8.062], [-0.022, 4.216, -7.961], [-4.014, 0.0, -6.021], [-6.021, 1.419, -6.021], [0.0, 0.0, -6.021], [-2.007, 1.419, -6.021], [-2.007, 2.838, -4.014], [-4.014, 4.257, -4.014], [-6.021, 2.838, -4.014], [0.0, 4.257, -4.014], [0.0, 0.0, -2.007], [-2.007, 1.419, -2.007], [-4.014, 0.0, -2.007], [-6.021, 1.419, -2.007], [-6.021, 2.838, 0.0], [0.0, 4.257, 0.0], [-2.007, 2.838, 0.0], [-4.014, 4.257, 0.0], [-4.014, 0.0, 2.007], [-6.021, 1.419, 2.007], [0.0, 0.0, 2.007], [-2.007, 1.419, 2.007], [-2.007, 2.838, 4.014], [-4.014, 4.257, 4.014], [-6.021, 2.838, 4.014], [0.0, 4.257, 4.014], [0.0, 0.0, 6.021], [-2.007, 1.419, 6.021], [-4.014, 0.0, 6.021], [-6.021, 1.419, 6.021], [-4.005, 4.168, 7.931], [-0.031, 4.284, 8.009], [-6.071, 2.841, 8.065], [-1.984, 2.78, 8.097], [-3.967, 5.751, 9.749], [-0.061, 5.712, 10.02], [-5.99, 1.404, 10.106], [-2.054, 1.512, 10.238], [-7.901, 3.621, 11.457], [-4.387, 4.414, 11.737], [-5.021, 2.1, 12.596], [-2.497, 2.958, 12.76], [-6.456, 5.666, 12.872], [-0.991, 4.964, 12.951], [-3.334, 5.794, 13.768], [-7.259, 2.98, 13.871], [-1.006, 1.248, 14.156], [-4.971, 3.908, 14.288], [-5.73, 1.046, 15.047], [-1.698, 3.875, 15.082], [-3.39, 2.062, 15.346], [-7.378, 4.921, 15.386], [-4.088, 4.915, 16.337], [-0.086, 2.087, 16.322], [-5.757, 3.027, 16.634], [-1.738, 5.878, 16.585], [-2.462, 3.036, 17.533], [-6.454, 0.202, 17.555], [-4.116, 1.172, 17.877], [-0.104, 4.012, 17.884], [-4.852, 3.988, 18.807], [-0.848, 1.157, 18.781], [-2.496, 4.995, 19.106], [-6.525, 2.169, 19.116], [-3.246, 2.133, 20.008], [-7.269, 4.994, 20.038], [-4.922, 0.275, 20.352], [-0.895, 3.124, 20.361], [-1.598, 0.281, 21.275], [-5.616, 3.102, 21.307], [-3.269, 4.074, 21.574], [-7.284, 1.249, 21.59]]}}, {"contact_face": "(100)", "contact_strains_percent": [2.2, -4.6], "area_angstrom2": 68.4, "formula": "Al37As39Si47Ti25", "electron_barrier_eV": 1.07, "hole_barrier_eV": 0.93, "interface_energy_J_per_m2": 1.65, "rough_electron_barriers_at_the_semiconductors_upper_and_lower_faces_from_the_field_in_its_middle_eV": [1.33, 0.8], "k_mesh": [6, 2, 1], "largest_force_eV_per_angstrom": 0.114, "relaxation_settled": true, "thickest_mixed_layer_angstrom": 0.0, "contact_atoms": 72, "contact_atoms_over_3.6_angstrom_from_the_semiconductors": 51, "structure_from_the_learned_potential": {"lattice_angstrom": [[0.0, 5.676, 0.0], [-12.041, 0.0, 0.0], [-5.098, 2.213, 40.377]], "species": ["Si", "Si", "Ti", "Si", "Si", "Ti", "Si", "Ti", "Si", "Ti", "Si", "Si", "Si", "Si", "Si", "Si", "Ti", "Ti", "Ti", "Al", "Al", "Al", "As", "As", "As", "As", "As", "Al", "As", "Al", "Al", "Al", "Al", "Al", "As", "As", "As", "Al", "As", "Al", "As", "Al", "As", "Al", "As", "Al", "As", "Al", "As", "Al", "As", "Al", "As", "Al", "As", "Al", "As", "Al", "As", "Al", "As", "Al", "As", "Al", "As", "Al", "As", "Al", "As", "Al", "As", "Al", "As", "Al", "As", "Al", "As", "Al", "As", "As", "As", "As", "Al", "Al", "Al", "Al", "Al", "As", "Al", "As", "As", "As", "As", "As", "Al", "Ti", "Ti", "Si", "Si", "Si", "Si", "Ti", "Si", "Ti", "Si", "Si", "Si", "Ti", "Ti", "Si", "Si", "Si", "Ti", "Ti", "Si", "Si", "Si", "Si", "Si", "Si", "Si", "Si", "Ti", "Ti", "Ti", "Ti", "Si", "Si", "Si", "Si", "Si", "Si", "Si", "Si", "Ti", "Ti", "Ti", "Ti", "Si", "Si", "Si", "Si", "Si", "Si", "Si", "Si", "Ti", "Ti"], "cartesian_positions_angstrom": [[-6.297, 0.861, -16.615], [-2.141, 4.702, -16.595], [-10.279, 2.741, -16.6], [-8.208, 4.695, -16.587], [-0.245, 0.867, -16.535], [-4.236, 2.76, -16.446], [-5.376, 4.667, -15.349], [-7.211, 2.765, -15.335], [-11.335, 4.624, -15.329], [-1.286, 2.751, -15.244], [-3.158, 0.885, -15.177], [-9.199, 0.924, -15.255], [-9.322, 3.782, -14.408], [-5.337, 1.392, -14.302], [-3.238, 4.228, -14.274], [-11.194, 1.766, -14.208], [-7.345, 5.486, -14.129], [-1.086, 5.692, -14.056], [-10.132, 5.605, -12.895], [-1.872, 2.638, -12.392], [-6.102, 2.767, -12.228], [-10.116, 2.856, -12.067], [-3.981, 4.009, -12.016], [-0.096, 4.355, -11.922], [-8.026, 4.364, -11.818], [-5.998, 1.437, -10.109], [-1.997, 1.425, -10.149], [-3.989, 5.662, -10.137], [-10.044, 1.404, -10.044], [-0.046, 5.696, -9.902], [-7.978, 5.743, -9.851], [-2.044, 2.808, -8.074], [-5.974, 2.825, -8.051], [-10.038, 2.854, -8.004], [-4.006, 4.288, -8.071], [-0.019, 4.216, -7.984], [-8.009, 4.218, -7.972], [0.0, 0.0, -6.021], [-2.007, 1.419, -6.021], [-8.028, 0.0, -6.021], [-10.034, 1.419, -6.021], [-4.014, 0.0, -6.021], [-6.021, 1.419, -6.021], [-10.034, 2.838, -4.014], [0.0, 4.257, -4.014], [-6.021, 2.838, -4.014], [-8.028, 4.257, -4.014], [-2.007, 2.838, -4.014], [-4.014, 4.257, -4.014], [-8.028, 0.0, -2.007], [-10.034, 1.419, -2.007], [-4.014, 0.0, -2.007], [-6.021, 1.419, -2.007], [0.0, 0.0, -2.007], [-2.007, 1.419, -2.007], [-6.021, 2.838, 0.0], [-8.028, 4.257, 0.0], [-2.007, 2.838, 0.0], [-4.014, 4.257, 0.0], [-10.034, 2.838, 0.0], [-12.041, 4.257, 0.0], [-4.014, 0.0, 2.007], [-6.021, 1.419, 2.007], [0.0, 0.0, 2.007], [-2.007, 1.419, 2.007], [-8.028, 0.0, 2.007], [-10.034, 1.419, 2.007], [-2.007, 2.838, 4.014], [-4.014, 4.257, 4.014], [-10.034, 2.838, 4.014], [0.0, 4.257, 4.014], [-6.021, 2.838, 4.014], [-8.028, 4.257, 4.014], [0.0, 0.0, 6.021], [-2.007, 1.419, 6.021], [-8.028, 0.0, 6.021], [-10.034, 1.419, 6.021], [-4.014, 0.0, 6.021], [-6.021, 1.419, 6.021], [-3.988, 4.212, 7.969], [-8.056, 4.229, 7.974], [-0.016, 4.268, 8.049], [-6.038, 2.87, 7.986], [-10.053, 2.817, 8.083], [-1.991, 2.776, 8.142], [-3.95, 5.754, 9.835], [-8.077, 5.659, 9.93], [-6.051, 1.374, 9.9], [-11.989, 5.782, 10.004], [-9.97, 1.505, 10.183], [-2.031, 1.504, 10.322], [-4.257, 4.334, 11.794], [-11.388, 4.184, 11.86], [-8.056, 4.286, 11.969], [-6.248, 2.576, 12.03], [-9.453, 2.3, 12.75], [-3.344, 2.24, 12.969], [-11.364, 0.572, 13.178], [-5.273, 0.377, 13.189], [-1.201, 3.63, 13.327], [-7.499, 1.075, 14.003], [-9.43, 4.94, 14.094], [-1.386, 1.179, 14.142], [-3.262, 4.964, 14.24], [-5.206, 3.126, 14.407], [-11.188, 3.055, 14.452], [-8.322, 3.081, 15.319], [-0.334, 4.985, 15.49], [-6.315, 5.036, 15.472], [-4.28, 1.199, 15.491], [-10.348, 1.089, 15.54], [-2.396, 3.037, 15.558], [-6.365, 2.122, 16.578], [-0.319, 2.11, 16.642], [-4.296, 4.09, 16.66], [-10.288, 4.078, 16.617], [-2.336, 5.887, 16.655], [-8.339, 5.906, 16.605], [-5.363, 5.914, 17.877], [-11.381, 5.876, 17.884], [-7.307, 4.043, 17.841], [-1.274, 4.048, 17.889], [-3.322, 2.138, 17.894], [-9.327, 2.141, 17.854], [-9.331, 4.97, 19.019], [-3.324, 4.981, 19.025], [-7.32, 1.218, 19.028], [-1.284, 1.223, 19.037], [-5.361, 3.054, 19.02], [-11.358, 3.042, 19.033], [-8.358, 3.054, 20.27], [-2.34, 3.055, 20.264], [-10.307, 1.209, 20.274], [-4.303, 1.223, 20.272], [-6.344, 4.972, 20.266], [-0.298, 4.97, 20.274], [-0.31, 2.128, 21.404], [-6.33, 2.149, 21.427], [-10.307, 4.039, 21.424], [-4.3, 4.051, 21.405], [-8.359, 5.903, 21.447], [-2.347, 5.898, 21.413], [-11.356, 5.87, 22.657], [-5.356, 5.876, 22.646], [-1.288, 4.073, 22.644], [-7.325, 4.06, 22.702], [-9.33, 2.14, 22.701], [-3.318, 2.146, 22.666]]}, "structure_relaxed_in_r2scan": {"lattice_angstrom": [[0.0, 5.676, 0.0], [-12.041, 0.0, 0.0], [-5.121, 2.237, 40.382]], "species": ["Si", "Si", "Ti", "Si", "Si", "Ti", "Si", "Ti", "Si", "Ti", "Si", "Si", "Si", "Si", "Si", "Si", "Ti", "Ti", "Ti", "Al", "Al", "Al", "As", "As", "As", "As", "As", "Al", "As", "Al", "Al", "Al", "Al", "Al", "As", "As", "As", "Al", "As", "Al", "As", "Al", "As", "Al", "As", "Al", "As", "Al", "As", "Al", "As", "Al", "As", "Al", "As", "Al", "As", "Al", "As", "Al", "As", "Al", "As", "Al", "As", "Al", "As", "Al", "As", "Al", "As", "Al", "As", "Al", "As", "Al", "As", "Al", "As", "As", "As", "As", "Al", "Al", "Al", "Al", "Al", "As", "Al", "As", "As", "As", "As", "As", "Al", "Ti", "Ti", "Si", "Si", "Si", "Si", "Ti", "Si", "Ti", "Si", "Si", "Si", "Ti", "Ti", "Si", "Si", "Si", "Ti", "Ti", "Si", "Si", "Si", "Si", "Si", "Si", "Si", "Si", "Ti", "Ti", "Ti", "Ti", "Si", "Si", "Si", "Si", "Si", "Si", "Si", "Si", "Ti", "Ti", "Ti", "Ti", "Si", "Si", "Si", "Si", "Si", "Si", "Si", "Si", "Ti", "Ti"], "cartesian_positions_angstrom": [[-6.279, 0.856, -16.633], [-2.136, 4.633, -16.609], [-10.257, 2.704, -16.549], [-8.182, 4.644, -16.56], [-0.236, 0.846, -16.537], [-4.209, 2.73, -16.424], [-5.344, 4.638, -15.352], [-7.187, 2.736, -15.268], [-11.337, 4.592, -15.322], [-1.286, 2.721, -15.218], [-3.122, 0.799, -15.251], [-9.15, 0.898, -15.227], [-9.314, 3.717, -14.368], [-5.326, 1.332, -14.347], [-3.213, 4.188, -14.232], [-11.158, 1.735, -14.219], [-7.317, 5.417, -14.046], [-1.074, 5.657, -14.053], [-10.129, 5.594, -12.866], [-1.881, 2.655, -12.38], [-6.193, 2.815, -12.337], [-10.102, 2.865, -12.067], [-4.023, 3.978, -11.992], [-0.099, 4.342, -11.898], [-8.06, 4.396, -11.742], [-6.009, 1.498, -10.147], [-2.01, 1.425, -10.147], [-4.021, 5.673, -10.156], [-10.059, 1.423, -10.037], [-0.053, 5.698, -9.897], [-7.973, 5.803, -9.816], [-2.054, 2.816, -8.081], [-5.976, 2.837, -8.063], [-10.042, 2.863, -8.007], [-4.014, 4.308, -8.077], [-0.025, 4.219, -7.978], [-8.012, 4.232, -7.967], [0.0, 0.0, -6.021], [-2.007, 1.419, -6.021], [-8.028, 0.0, -6.021], [-10.034, 1.419, -6.021], [-4.014, 0.0, -6.021], [-6.021, 1.419, -6.021], [-10.034, 2.838, -4.014], [0.0, 4.257, -4.014], [-6.021, 2.838, -4.014], [-8.028, 4.257, -4.014], [-2.007, 2.838, -4.014], [-4.014, 4.257, -4.014], [-8.028, 0.0, -2.007], [-10.034, 1.419, -2.007], [-4.014, 0.0, -2.007], [-6.021, 1.419, -2.007], [0.0, 0.0, -2.007], [-2.007, 1.419, -2.007], [-6.021, 2.838, 0.0], [-8.028, 4.257, 0.0], [-2.007, 2.838, 0.0], [-4.014, 4.257, 0.0], [-10.034, 2.838, 0.0], [-12.041, 4.257, 0.0], [-4.014, 0.0, 2.007], [-6.021, 1.419, 2.007], [0.0, 0.0, 2.007], [-2.007, 1.419, 2.007], [-8.028, 0.0, 2.007], [-10.034, 1.419, 2.007], [-2.007, 2.838, 4.014], [-4.014, 4.257, 4.014], [-10.034, 2.838, 4.014], [0.0, 4.257, 4.014], [-6.021, 2.838, 4.014], [-8.028, 4.257, 4.014], [0.0, 0.0, 6.021], [-2.007, 1.419, 6.021], [-8.028, 0.0, 6.021], [-10.034, 1.419, 6.021], [-4.014, 0.0, 6.021], [-6.021, 1.419, 6.021], [-3.992, 4.222, 7.964], [-8.054, 4.238, 7.982], [-0.011, 4.268, 8.029], [-6.039, 2.877, 7.986], [-10.042, 2.822, 8.076], [-1.993, 2.79, 8.125], [-3.936, 5.784, 9.823], [-8.05, 5.645, 9.963], [-6.049, 1.382, 9.904], [-12.006, 5.804, 9.963], [-9.959, 1.499, 10.17], [-2.018, 1.538, 10.294], [-4.237, 4.341, 11.759], [-11.423, 4.233, 11.809], [-7.981, 4.284, 12.047], [-6.197, 2.562, 12.053], [-9.466, 2.273, 12.72], [-3.328, 2.256, 12.944], [-11.359, 0.554, 13.23], [-5.305, 0.322, 13.179], [-1.173, 3.631, 13.288], [-7.501, 1.111, 14.036], [-9.422, 4.928, 14.063], [-1.424, 1.195, 14.174], [-3.264, 4.955, 14.218], [-5.178, 3.099, 14.443], [-11.159, 3.029, 14.475], [-8.343, 3.104, 15.38], [-0.33, 4.96, 15.454], [-6.294, 5.039, 15.438], [-4.273, 1.164, 15.513], [-10.342, 1.052, 15.576], [-2.39, 3.065, 15.572], [-6.362, 2.106, 16.561], [-0.327, 2.098, 16.632], [-4.322, 4.067, 16.688], [-10.333, 4.061, 16.653], [-2.32, 5.885, 16.668], [-8.321, 5.889, 16.637], [-5.358, 5.913, 17.897], [-11.379, 5.887, 17.899], [-7.313, 4.026, 17.852], [-1.284, 4.029, 17.907], [-3.312, 2.13, 17.892], [-9.327, 2.132, 17.834], [-9.333, 4.968, 19.036], [-3.324, 4.971, 19.045], [-7.335, 1.201, 19.04], [-1.304, 1.2, 19.062], [-5.338, 3.058, 19.044], [-11.34, 3.054, 19.047], [-8.344, 3.057, 20.27], [-2.323, 3.058, 20.278], [-10.342, 1.189, 20.272], [-4.318, 1.204, 20.281], [-6.335, 4.968, 20.281], [-0.302, 4.958, 20.287], [-0.312, 2.119, 21.448], [-6.336, 2.133, 21.441], [-10.32, 4.016, 21.432], [-4.314, 4.02, 21.425], [-8.353, 5.909, 21.434], [-2.33, 5.91, 21.43], [-11.321, 5.874, 22.666], [-5.327, 5.885, 22.647], [-1.319, 4.05, 22.655], [-7.338, 4.06, 22.685], [-9.331, 2.133, 22.723], [-3.319, 2.13, 22.701]]}}, {"contact_face": "(111)", "contact_strains_percent": [5.9, -4.5], "area_angstrom2": 91.1, "formula": "Al55As56Si55Ti33", "electron_barrier_eV": 0.7, "hole_barrier_eV": 1.3, "interface_energy_J_per_m2": 1.38, "rough_electron_barriers_at_the_semiconductors_upper_and_lower_faces_from_the_field_in_its_middle_eV": [0.77, 0.62], "k_mesh": [4, 4, 1], "largest_force_eV_per_angstrom": 0.115, "relaxation_settled": true, "thickest_mixed_layer_angstrom": 0.0, "contact_atoms": 88, "contact_atoms_over_3.6_angstrom_from_the_semiconductors": 59, "structure_from_the_learned_potential": {"lattice_angstrom": [[8.028, 5.676, 0.0], [-8.028, 5.676, 0.0], [-3.682, -2.344, 41.764]], "species": ["Si", "Si", "Si", "Si", "Si", "Si", "Si", "Si", "Si", "Si", "Si", "Si", "Ti", "Ti", "Ti", "Ti", "Ti", "Ti", "Si", "Ti", "Si", "Ti", "Si", "Ti", "As", "Al", "As", "Al", "Al", "Al", "As", "As", "As", "Al", "As", "As", "As", "Al", "Al", "Al", "Al", "Al", "Al", "Al", "As", "As", "As", "As", "Al", "As", "Al", "As", "Al", "As", "Al", "As", "Al", "As", "Al", "As", "Al", "As", "Al", "As", "Al", "As", "Al", "As", "Al", "As", "Al", "As", "Al", "As", "Al", "As", "Al", "As", "Al", "As", "Al", "As", "Al", "As", "Al", "As", "Al", "As", "Al", "As", "Al", "As", "Al", "As", "Al", "As", "Al", "As", "Al", "As", "Al", "As", "Al", "As", "As", "As", "As", "As", "Al", "Al", "Al", "Al", "Al", "Al", "As", "As", "Al", "As", "As", "Al", "As", "Al", "Al", "Al", "As", "Al", "As", "As", "As", "Al", "As", "As", "As", "Al", "Al", "Si", "Si", "Si", "Si", "Ti", "Ti", "Ti", "Ti", "Ti", "Ti", "Ti", "Ti", "Si", "Si", "Si", "Si", "Si", "Si", "Si", "Si", "Si", "Si", "Si", "Si", "Si", "Si", "Si", "Si", "Ti", "Ti", "Ti", "Ti", "Ti", "Ti", "Ti", "Ti", "Si", "Si", "Si", "Si", "Si", "Si", "Si", "Si", "Si", "Si", "Si", "Si", "Si", "Si", "Si", "Si", "Ti", "Ti", "Ti", "Ti", "Ti", "Ti", "Ti", "Ti", "Si", "Si", "Si", "Si"], "cartesian_positions_angstrom": [[-1.654, 5.7, -16.417], [4.338, 4.275, -16.408], [0.326, 1.494, -16.376], [2.324, 8.565, -16.377], [2.793, 6.194, -16.215], [-3.212, 7.539, -16.137], [0.722, 10.43, -16.092], [-1.332, 3.357, -16.062], [-4.079, 4.812, -15.328], [2.027, 3.403, -15.237], [6.025, 6.255, -15.208], [-0.109, 7.619, -15.091], [0.362, 5.204, -14.9], [-1.692, 9.469, -14.787], [-5.741, 6.63, -14.78], [4.355, 8.075, -14.774], [3.661, 5.239, -14.043], [-0.324, 2.514, -13.97], [1.908, 7.072, -13.968], [1.769, 9.554, -13.943], [-3.914, 8.34, -13.908], [-2.407, 6.26, -13.925], [0.096, 11.462, -13.707], [5.837, 6.123, -12.573], [-0.139, 4.56, -12.373], [1.931, 2.68, -12.311], [-4.199, 4.624, -12.315], [3.363, 7.648, -12.108], [-2.188, 3.111, -12.083], [-2.24, 8.466, -11.982], [-0.125, 9.789, -12.021], [3.862, 4.311, -11.672], [-6.061, 7.137, -10.116], [0.057, 5.685, -10.158], [-2.006, 7.014, -10.038], [2.041, 7.159, -10.058], [6.001, 7.138, -10.047], [-4.089, 5.672, -10.062], [-0.002, 11.363, -10.057], [3.968, 5.724, -9.714], [1.984, 2.802, -8.046], [-1.972, 8.47, -8.029], [2.003, 8.54, -8.019], [-1.99, 2.884, -8.008], [0.03, 4.288, -8.105], [-4.02, 4.267, -8.054], [-0.015, 9.945, -8.053], [4.031, 4.155, -7.909], [-4.014, 5.676, -6.021], [2.007, 7.095, -6.021], [0.0, 0.0, -6.021], [-2.007, 7.095, -6.021], [0.0, 5.676, -6.021], [-2.007, 1.419, -6.021], [4.014, 5.676, -6.021], [2.007, 1.419, -6.021], [-2.007, 8.514, -4.014], [-4.014, 4.257, -4.014], [2.007, 2.838, -4.014], [0.0, 9.934, -4.014], [2.007, 8.514, -4.014], [0.0, 4.257, -4.014], [-2.007, 2.838, -4.014], [4.014, 4.257, -4.014], [0.0, 0.0, -2.007], [-2.007, 7.095, -2.007], [4.014, 5.676, -2.007], [2.007, 1.419, -2.007], [-4.014, 5.676, -2.007], [2.007, 7.095, -2.007], [0.0, 5.676, -2.007], [-2.007, 1.419, -2.007], [2.007, 2.838, 0.0], [0.0, 9.934, 0.0], [-2.007, 2.838, 0.0], [4.014, 4.257, 0.0], [-2.007, 8.514, 0.0], [-4.014, 4.257, 0.0], [2.007, 8.514, 0.0], [0.0, 4.257, 0.0], [4.014, 5.676, 2.007], [2.007, 1.419, 2.007], [0.0, 5.676, 2.007], [-2.007, 1.419, 2.007], [0.0, 0.0, 2.007], [-2.007, 7.095, 2.007], [-4.014, 5.676, 2.007], [2.007, 7.095, 2.007], [-2.007, 2.838, 4.014], [4.014, 4.257, 4.014], [2.007, 8.514, 4.014], [0.0, 4.257, 4.014], [2.007, 2.838, 4.014], [0.0, 9.934, 4.014], [-2.007, 8.514, 4.014], [-4.014, 4.257, 4.014], [0.0, 5.676, 6.021], [-2.007, 1.419, 6.021], [-4.014, 5.676, 6.021], [2.007, 7.095, 6.021], [4.014, 5.676, 6.021], [2.007, 1.419, 6.021], [0.0, 0.0, 6.021], [-2.007, 7.095, 6.021], [-4.024, 4.22, 7.986], [0.002, 9.932, 8.034], [-0.0, 4.276, 8.084], [4.026, 4.29, 8.089], [2.011, 2.872, 7.987], [-2.004, 8.525, 8.009], [-1.996, 2.846, 8.023], [1.99, 8.49, 8.027], [-3.997, 5.656, 9.95], [-0.018, 11.378, 10.017], [-6.001, 7.079, 9.937], [-2.004, 7.055, 9.982], [4.03, 5.731, 10.116], [6.046, 7.136, 10.067], [1.975, 7.079, 10.064], [-0.006, 5.624, 10.174], [-3.955, 4.169, 11.891], [1.958, 2.861, 11.878], [1.926, 8.659, 11.923], [-2.037, 8.5, 11.924], [-0.109, 9.998, 12.042], [-1.902, 2.809, 12.125], [3.996, 4.283, 12.165], [0.07, 4.315, 12.338], [-6.12, 6.853, 13.607], [-3.995, 5.618, 13.791], [-2.058, 7.066, 13.952], [1.936, 7.652, 14.1], [5.984, 7.168, 14.246], [1.976, 5.228, 14.348], [-0.549, 10.801, 14.394], [4.774, 4.938, 14.449], [-0.148, 6.851, 15.399], [1.693, 2.654, 15.54], [-4.378, 3.963, 15.62], [3.873, 7.149, 15.736], [-0.172, 4.349, 15.78], [-2.051, 8.763, 15.812], [-6.069, 5.805, 15.824], [1.325, 8.702, 16.544], [-2.679, 5.912, 16.569], [-0.64, 1.65, 16.596], [3.341, 4.475, 16.626], [-0.349, 10.53, 16.965], [-2.412, 3.435, 16.978], [-4.418, 7.694, 16.968], [1.6, 6.224, 17.055], [4.978, 6.324, 17.844], [-1.116, 7.74, 17.891], [-5.102, 4.876, 17.944], [0.866, 3.499, 17.956], [3.3, 8.146, 18.18], [-0.723, 5.36, 18.188], [-6.691, 6.783, 18.197], [-2.722, 9.618, 18.206], [-3.382, 6.8, 19.086], [2.641, 5.387, 19.116], [0.613, 9.641, 19.096], [-1.385, 2.556, 19.108], [2.898, 2.931, 19.449], [0.868, 7.184, 19.442], [6.916, 5.783, 19.442], [-3.13, 4.342, 19.468], [0.193, 4.423, 20.389], [-1.814, 8.678, 20.38], [4.223, 7.255, 20.371], [-5.82, 5.829, 20.39], [-1.554, 6.222, 20.727], [4.481, 4.804, 20.736], [2.475, 9.045, 20.719], [0.47, 1.959, 20.725], [-4.247, 7.687, 21.648], [1.772, 6.268, 21.646], [-0.23, 10.529, 21.639], [-2.244, 3.429, 21.659], [-3.835, 5.296, 21.922], [2.194, 3.877, 21.914], [0.173, 8.139, 21.898], [6.211, 6.717, 21.906], [-6.519, 6.771, 22.834], [-0.518, 5.362, 22.826], [-2.536, 9.607, 22.829], [3.497, 8.182, 22.822], [-0.233, 2.899, 23.156], [-2.269, 7.151, 23.185], [3.762, 5.73, 23.186], [1.762, 9.988, 23.174], [-2.963, 4.382, 24.128], [3.078, 2.962, 24.134], [1.07, 7.212, 24.08], [7.103, 5.795, 24.112], [-4.701, 6.189, 24.503], [1.336, 4.771, 24.451], [-0.668, 9.025, 24.414], [5.357, 7.596, 24.42]]}, "structure_relaxed_in_r2scan": {"lattice_angstrom": [[8.028, 5.676, 0.0], [-8.028, 5.676, 0.0], [-3.649, -2.32, 41.774]], "species": ["Si", "Si", "Si", "Si", "Si", "Si", "Si", "Si", "Si", "Si", "Si", "Si", "Ti", "Ti", "Ti", "Ti", "Ti", "Ti", "Si", "Ti", "Si", "Ti", "Si", "Ti", "As", "Al", "As", "Al", "Al", "Al", "As", "As", "As", "Al", "As", "As", "As", "Al", "Al", "Al", "Al", "Al", "Al", "Al", "As", "As", "As", "As", "Al", "As", "Al", "As", "Al", "As", "Al", "As", "Al", "As", "Al", "As", "Al", "As", "Al", "As", "Al", "As", "Al", "As", "Al", "As", "Al", "As", "Al", "As", "Al", "As", "Al", "As", "Al", "As", "Al", "As", "Al", "As", "Al", "As", "Al", "As", "Al", "As", "Al", "As", "Al", "As", "Al", "As", "Al", "As", "Al", "As", "Al", "As", "Al", "As", "As", "As", "As", "As", "Al", "Al", "Al", "Al", "Al", "Al", "As", "As", "Al", "As", "As", "Al", "As", "Al", "Al", "Al", "As", "Al", "As", "As", "As", "Al", "As", "As", "As", "Al", "Al", "Si", "Si", "Si", "Si", "Ti", "Ti", "Ti", "Ti", "Ti", "Ti", "Ti", "Ti", "Si", "Si", "Si", "Si", "Si", "Si", "Si", "Si", "Si", "Si", "Si", "Si", "Si", "Si", "Si", "Si", "Ti", "Ti", "Ti", "Ti", "Ti", "Ti", "Ti", "Ti", "Si", "Si", "Si", "Si", "Si", "Si", "Si", "Si", "Si", "Si", "Si", "Si", "Si", "Si", "Si", "Si", "Ti", "Ti", "Ti", "Ti", "Ti", "Ti", "Ti", "Ti", "Si", "Si", "Si", "Si"], "cartesian_positions_angstrom": [[-1.629, 5.693, -16.43], [4.385, 4.287, -16.428], [0.359, 1.48, -16.392], [2.401, 8.597, -16.386], [2.825, 6.201, -16.221], [-3.19, 7.533, -16.149], [0.719, 10.396, -16.084], [-1.32, 3.352, -16.082], [-4.015, 4.805, -15.352], [2.03, 3.406, -15.25], [6.057, 6.246, -15.252], [-0.149, 7.599, -15.087], [0.385, 5.222, -14.902], [-1.66, 9.488, -14.789], [-5.718, 6.638, -14.761], [4.402, 8.053, -14.785], [3.644, 5.231, -14.03], [-0.32, 2.513, -13.975], [1.9, 7.091, -14.019], [1.808, 9.594, -13.939], [-3.899, 8.35, -13.924], [-2.407, 6.27, -13.951], [0.11, 11.462, -13.715], [5.816, 6.163, -12.721], [-0.155, 4.528, -12.353], [1.915, 2.656, -12.308], [-4.186, 4.619, -12.235], [3.266, 7.748, -12.136], [-2.2, 3.096, -12.081], [-2.24, 8.452, -12.001], [-0.132, 9.791, -12.032], [3.86, 4.286, -11.66], [-6.09, 7.134, -10.098], [0.045, 5.681, -10.161], [-2.01, 7.023, -10.022], [2.025, 7.17, -10.052], [5.987, 7.128, -10.047], [-4.102, 5.69, -10.029], [-0.039, 11.355, -10.066], [3.952, 5.741, -9.72], [1.963, 2.814, -8.048], [-1.975, 8.477, -8.034], [2.004, 8.541, -8.022], [-1.994, 2.874, -8.023], [0.012, 4.297, -8.09], [-4.019, 4.265, -8.029], [-0.012, 9.945, -8.039], [4.02, 4.161, -7.91], [-4.014, 5.676, -6.021], [2.007, 7.095, -6.021], [0.0, 0.0, -6.021], [-2.007, 7.095, -6.021], [0.0, 5.676, -6.021], [-2.007, 1.419, -6.021], [4.014, 5.676, -6.021], [2.007, 1.419, -6.021], [-2.007, 8.514, -4.014], [-4.014, 4.257, -4.014], [2.007, 2.838, -4.014], [0.0, 9.934, -4.014], [2.007, 8.514, -4.014], [0.0, 4.257, -4.014], [-2.007, 2.838, -4.014], [4.014, 4.257, -4.014], [0.0, 0.0, -2.007], [-2.007, 7.095, -2.007], [4.014, 5.676, -2.007], [2.007, 1.419, -2.007], [-4.014, 5.676, -2.007], [2.007, 7.095, -2.007], [0.0, 5.676, -2.007], [-2.007, 1.419, -2.007], [2.007, 2.838, 0.0], [0.0, 9.934, 0.0], [-2.007, 2.838, 0.0], [4.014, 4.257, 0.0], [-2.007, 8.514, 0.0], [-4.014, 4.257, 0.0], [2.007, 8.514, 0.0], [0.0, 4.257, 0.0], [4.014, 5.676, 2.007], [2.007, 1.419, 2.007], [0.0, 5.676, 2.007], [-2.007, 1.419, 2.007], [0.0, 0.0, 2.007], [-2.007, 7.095, 2.007], [-4.014, 5.676, 2.007], [2.007, 7.095, 2.007], [-2.007, 2.838, 4.014], [4.014, 4.257, 4.014], [2.007, 8.514, 4.014], [0.0, 4.257, 4.014], [2.007, 2.838, 4.014], [0.0, 9.934, 4.014], [-2.007, 8.514, 4.014], [-4.014, 4.257, 4.014], [0.0, 5.676, 6.021], [-2.007, 1.419, 6.021], [-4.014, 5.676, 6.021], [2.007, 7.095, 6.021], [4.014, 5.676, 6.021], [2.007, 1.419, 6.021], [0.0, 0.0, 6.021], [-2.007, 7.095, 6.021], [-4.026, 4.227, 7.986], [-0.003, 9.932, 8.028], [-0.007, 4.282, 8.078], [4.015, 4.287, 8.075], [2.001, 2.867, 7.998], [-2.01, 8.521, 8.026], [-2.0, 2.843, 8.034], [1.988, 8.494, 8.035], [-4.005, 5.662, 9.963], [-0.035, 11.367, 10.03], [-6.018, 7.073, 9.941], [-2.011, 7.066, 10.008], [4.011, 5.723, 10.114], [6.026, 7.125, 10.061], [1.964, 7.083, 10.058], [-0.016, 5.624, 10.186], [-3.966, 4.166, 11.886], [1.943, 2.86, 11.885], [1.913, 8.656, 11.931], [-2.06, 8.497, 11.983], [-0.129, 9.986, 12.054], [-1.911, 2.809, 12.114], [3.969, 4.293, 12.162], [0.043, 4.312, 12.32], [-6.156, 6.828, 13.601], [-4.051, 5.59, 13.824], [-2.075, 6.996, 13.975], [1.896, 7.64, 14.117], [5.999, 7.224, 14.26], [2.053, 5.23, 14.352], [-0.517, 10.856, 14.405], [4.777, 4.944, 14.486], [-0.15, 6.853, 15.417], [1.667, 2.636, 15.529], [-4.38, 3.966, 15.669], [3.852, 7.14, 15.736], [-0.204, 4.312, 15.672], [-2.067, 8.763, 15.799], [-6.078, 5.817, 15.844], [1.313, 8.687, 16.528], [-2.717, 5.891, 16.574], [-0.66, 1.653, 16.581], [3.333, 4.461, 16.637], [-0.374, 10.519, 16.942], [-2.403, 3.435, 16.978], [-4.427, 7.683, 16.939], [1.607, 6.226, 17.047], [4.941, 6.313, 17.834], [-1.138, 7.738, 17.894], [-5.114, 4.89, 17.962], [0.868, 3.518, 17.917], [3.241, 8.141, 18.195], [-0.771, 5.337, 18.176], [-6.74, 6.768, 18.211], [-2.738, 9.608, 18.204], [-3.415, 6.808, 19.085], [2.615, 5.394, 19.125], [0.598, 9.65, 19.112], [-1.412, 2.553, 19.102], [2.874, 2.93, 19.435], [0.853, 7.186, 19.429], [6.896, 5.78, 19.421], [-3.143, 4.341, 19.456], [0.21, 4.417, 20.365], [-1.795, 8.678, 20.367], [4.242, 7.253, 20.362], [-5.814, 5.824, 20.392], [-1.526, 6.22, 20.719], [4.505, 4.8, 20.728], [2.504, 9.045, 20.717], [0.497, 1.964, 20.727], [-4.214, 7.692, 21.626], [1.807, 6.287, 21.623], [-0.206, 10.536, 21.627], [-2.191, 3.449, 21.632], [-3.831, 5.278, 21.933], [2.204, 3.879, 21.916], [0.178, 8.13, 21.906], [6.211, 6.712, 21.924], [-6.508, 6.781, 22.82], [-0.513, 5.367, 22.815], [-2.525, 9.615, 22.816], [3.508, 8.199, 22.812], [-0.202, 2.918, 23.158], [-2.247, 7.16, 23.197], [3.789, 5.747, 23.178], [1.787, 10.0, 23.172], [-2.895, 4.4, 24.129], [3.138, 2.971, 24.129], [1.134, 7.231, 24.076], [7.154, 5.801, 24.126], [-4.624, 6.2, 24.491], [1.397, 4.78, 24.432], [-0.607, 9.025, 24.398], [5.426, 7.617, 24.404]]}}], "notes_on_the_results": {"notes": ["the search could add or remove atoms at the chemical potentials given, as if from a reservoir, and the interface energy includes what that gained; had the two crystals been their only source, with pure elements left over, the same cells would give 1.83 J/m², or less if those elements reacted in turn"]}, "run_times": ["structure search with the learned potential PET-MAD, 7 runs (92 to 228 atoms): 459 to 1,185 s each on 16 vCPUs (AMD EPYC).", "r²SCAN relaxation in our DFT code, 4 runs (92 to 199 atoms): 74 to 362 s each on 16 vCPUs (AMD EPYC).", "r²SCAN single point in our DFT code (193 atoms): 614 s on 60 vCPUs (Intel Xeon).", "r²SCAN single point in our DFT code, 2 runs (92 to 148 atoms): 137 to 172 s each on 16 vCPUs (AMD EPYC).", "r²SCAN single point in our DFT code (199 atoms): 304 s on 60 vCPUs (AMD EPYC)."]}